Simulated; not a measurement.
{"material": "amorphous SiO₂/largely crystalline HfO₂ with an oxide layer of 50% Ce and 50% Sn", "family": "dipole layers between amorphous silica and largely crystalline hafnia", "design": {"dopant": "Sn", "codopant": "Ce", "share": 50}, "added_cations_1e14_per_cm2": {"Ce": 3.63, "Sn": 3.63}, "method": "Learned potentials made this structure. NEP89 quenched the two films, and PET-MAD relaxed them, and then, with every mass set to 25 u, melted the middle of the stack at 5000 K, held it at 3200 K for 4.5 ps, cooled it to 1400 K in 9 ps and then to 100 K, and relaxed it. r²SCAN at 500 eV (PAW, Γ point, dipole correction) then relaxed it for up to 12 steps, towards 0.12 eV/Å. Atoms tagged 0 stayed where the potentials put them, and those tagged 2 moved as one body. The undoped stacks' and crystalline oxides' values were calculated beforehand in the DFT code, with the same PAW files. A threshold shift is the vacuum step of a blank, which is the same stack with a layer of HfO₂, less this stack's.", "check_against_measurements": "This method missed its check: for six elements, differences between mean shifts were 0.32 V off, where 0.25 was allowed and predicting no change gives 0.44. That supports a large change's direction, and not its size. The other quantities are unchecked. No measured shift was compared for Ce. No measured shift was compared for Sn.", "limits": "There is no silicon channel, gate metal or fixed charge, and the layer was put at the interface by hand. The potentials have no explicit long-range electrostatics. PET-MAD's energies favour large dipoles more than r²SCAN's do, so it probably exaggerates differences between layers. The slab's free faces can set its gap. The melt's height is fixed by an assumed volume for each oxide, which the added thickness mostly repeats.", "note": "This is one small glass. Its step scatters from glass to glass by 0.6 to 1.2 V, depending on the layer, so only the mean of many is a prediction. A state's shares are as the DFT code divides it among the atoms, and another division would give other shares.", "zero_of_the_shifts": "The blank only adds HfO₂ to HfO₂, which should shift nothing, yet its vacuum step lies 0.26 ± 0.05 V from that of the stack with no layer, for an unknown cause. So the zero of these shifts is unsure by about that much, and those from the blank were mostly more negative than the measured ones.", "threshold_shift_of_all_cells_V": {"mean": -0.331, "standard_error": 0.055, "cells": 119, "mean_from_the_stack_with_no_layer": -0.073}, "left_out_of_the_mean_because": "the gap was under 0.2 eV", "r2SCAN": {"vacuum_step_hafnia_less_silica_eV": -0.426, "slab_gap_eV": 0.014, "highest_filled_state_shares": {"Si": 0.0, "O": 0.92, "Hf": 0.03, "Sn": 0.03, "Ce": 0.02}, "lowest_empty_state_shares": {"Si": 0.01, "O": 0.62, "Hf": 0.01, "Sn": 0.29, "Ce": 0.06}, "threshold_shift_V": -1.976, "largest_force_left_eV_per_angstrom": 1.355, "dopants": {"Ce": {"effective_coordination_number": 4.6, "oxygen_bond_angstrom": 2.215, "share_of_its_oxygens_on_Si": 0.29, "share_of_its_oxygens_on_Hf": 0.47}, "Sn": {"effective_coordination_number": 4.41, "oxygen_bond_angstrom": 2.036, "share_of_its_oxygens_on_Si": 0.33, "share_of_its_oxygens_on_Hf": 0.5}}, "Si_O_Si_bridges": 43, "oxygens_on_one_Si": 10, "O_O_bonds": 0}, "structure_from_the_learned_potentials": {"cell_angstrom": [10.5, 10.5, 30.0], "elements": "Si O O O O O Si Si Si O O Si O O O O Si O Si O O Si Si O O O Si O O Si O O Si Si O Si O Si O O Si Si Si O O O O O Si O O O O O O O O O Si O O O Si O Si O Si O O O Si O Hf Hf Hf O O O O O O O O O O O O Hf Hf Hf O O Hf Hf Hf O Hf Hf O Hf Hf O O O O O Hf O O O Hf Hf O Hf O O O Hf O Hf O O O O O O O O Hf O O O O O O Hf Hf Hf O Hf O O O O Sn Ce Ce Ce Sn O O O O O O O O O O O Ce O Sn O O O O Sn", "tags": "111000101110100101011000000101000111100011001001010100101011011010010101222211222112211111121122212121211122111121112212211112222212212122211122111111111111111111111111", "positions_angstrom": [[9.537, 6.589, 11.115], [9.264, 5.363, 10.043], [3.945, 10.051, 9.995], [1.648, 9.165, 5.861], [3.771, 7.743, 5.483], [7.476, 1.032, 6.124], [2.338, 2.246, 13.229], [8.667, 5.42, 8.537], [7.472, 0.908, 15.519], [1.618, 9.401, 11.187], [6.871, 3.438, 10.896], [5.131, 8.196, 6.27], [9.774, 9.438, 12.645], [7.151, 5.95, 8.417], [3.136, 3.356, 7.426], [7.16, 9.124, 12.414], [9.757, 3.975, 6.515], [7.951, 6.912, 11.423], [4.71, 3.02, 7.398], [3.038, 3.45, 14.117], [2.134, 4.264, 9.638], [0.182, 9.459, 6.477], [2.316, 7.725, 6.18], [6.136, 0.165, 8.146], [9.752, 8.157, 6.14], [8.655, 4.036, 7.704], [6.038, 0.501, 6.587], [10.022, 8.025, 10.433], [9.465, 2.635, 5.71], [2.838, 4.149, 11.128], [4.958, 1.707, 6.46], [1.26, 6.576, 5.76], [10.224, 6.617, 6.325], [3.112, 8.961, 10.887], [9.713, 5.036, 17.127], [5.549, 2.656, 10.48], [10.482, 6.22, 12.323], [5.891, 5.716, 7.428], [1.317, 1.88, 8.728], [0.708, 3.971, 7.232], [5.563, 10.222, 9.639], [4.003, 6.844, 12.633], [0.189, 0.71, 8.887], [9.818, 6.382, 7.896], [10.215, 0.269, 10.364], [0.458, 9.828, 8.053], [9.933, 0.17, 5.761], [5.854, 0.996, 10.683], [9.016, 1.282, 6.478], [1.812, 3.181, 11.97], [6.062, 6.858, 6.254], [5.864, 2.519, 13.328], [9.345, 1.273, 8.098], [4.539, 5.926, 8.32], [3.355, 7.568, 10.091], [2.402, 7.455, 7.79], [5.837, 1.041, 15.429], [9.585, 5.311, 5.587], [10.499, 9.379, 11.185], [3.13, 5.618, 11.843], [4.741, 8.423, 7.841], [3.715, 8.502, 12.324], [8.408, 9.346, 13.523], [5.104, 2.772, 8.943], [6.689, 7.872, 11.469], [5.697, 9.625, 5.764], [1.774, 3.389, 8.297], [8.244, 8.308, 14.713], [5.662, 4.224, 6.829], [5.546, 6.849, 12.045], [3.788, 7.325, 8.596], [5.437, 9.047, 14.465], [4.417, 4.701, 24.077], [7.917, 9.954, 24.095], [6.166, 2.037, 22.98], [7.917, 0.922, 22.703], [2.766, 7.418, 20.931], [7.877, 9.641, 19.204], [6.168, 8.66, 24.464], [4.418, 3.448, 22.492], [7.92, 8.703, 22.51], [2.796, 9.793, 16.014], [4.489, 1.034, 19.261], [6.164, 5.849, 24.51], [6.163, 0.603, 24.516], [4.148, 3.54, 18.313], [3.095, 4.703, 20.612], [4.37, 6.271, 20.284], [4.443, 2.853, 20.176], [7.795, 8.127, 20.34], [7.725, 6.686, 18.931], [4.417, 0.921, 22.695], [9.443, 3.084, 17.039], [2.407, 3.468, 17.33], [4.416, 9.956, 24.092], [0.916, 0.922, 22.696], [0.916, 4.703, 24.082], [9.626, 6.15, 18.696], [4.419, 8.701, 22.508], [9.47, 9.98, 17.999], [7.915, 4.701, 24.08], [5.768, 4.686, 20.028], [2.666, 0.606, 24.513], [1.925, 1.028, 18.072], [6.311, 2.263, 20.873], [2.454, 5.185, 16.407], [2.668, 7.291, 22.989], [9.663, 3.409, 24.456], [9.661, 2.184, 20.864], [0.78, 2.633, 16.342], [1.117, 4.532, 20.608], [1.152, 8.221, 19.944], [9.67, 8.662, 24.466], [8.026, 3.298, 20.348], [7.816, 3.536, 18.388], [2.47, 2.124, 20.828], [7.917, 6.177, 22.697], [9.666, 2.04, 22.984], [0.251, 10.061, 19.803], [9.668, 7.292, 22.99], [2.668, 5.85, 24.51], [3.386, 1.91, 16.261], [1.061, 6.188, 19.456], [9.675, 7.536, 20.842], [1.058, 3.469, 18.93], [2.668, 3.41, 24.448], [0.912, 3.449, 22.498], [9.668, 0.605, 24.517], [2.667, 2.038, 22.978], [7.916, 3.45, 22.495], [6.001, 7.396, 20.909], [9.666, 5.85, 24.51], [0.918, 6.174, 22.696], [1.342, 7.388, 15.461], [0.917, 8.7, 22.508], [0.83, 1.446, 19.716], [0.916, 9.956, 24.091], [6.167, 7.292, 22.988], [6.165, 3.408, 24.449], [3.708, 10.383, 17.906], [9.492, 4.799, 20.314], [4.353, 6.441, 18.337], [4.418, 6.174, 22.692], [2.667, 8.662, 24.462], [1.439, 0.754, 15.84], [6.089, 5.099, 17.758], [5.349, 0.123, 13.258], [3.042, 7.512, 16.433], [4.736, 2.777, 15.023], [5.026, 8.988, 17.198], [4.232, 3.327, 11.16], [10.29, 10.292, 16.212], [10.351, 4.323, 14.46], [8.205, 2.295, 15.727], [5.727, 4.122, 15.941], [3.535, 1.143, 12.947], [6.216, 8.792, 10.167], [6.523, 6.628, 16.38], [3.619, 6.599, 14.153], [10.228, 8.071, 18.264], [1.218, 5.514, 14.226], [2.583, 8.837, 18.615], [6.609, 8.521, 16.033], [7.682, 10.214, 16.624], [1.201, 1.375, 13.939], [7.881, 0.336, 14.012], [9.689, 1.508, 18.336], [7.326, 3.92, 12.832]]}, "structure_after_r2SCAN": {"cell_angstrom": [10.5, 10.5, 30.0], "elements": "Si O O O O O Si Si Si O O Si O O O O Si O Si O O Si Si O O O Si O O Si O O Si Si O Si O Si O O Si Si Si O O O O O Si O O O O O O O O O Si O O O Si O Si O Si O O O Si O Hf Hf Hf O O O O O O O O O O O O Hf Hf Hf O O Hf Hf Hf O Hf Hf O Hf Hf O O O O O Hf O O O Hf Hf O Hf O O O Hf O Hf O O O O O O O O Hf O O O O O O Hf Hf Hf O Hf O O O O Sn Ce Ce Ce Sn O O O O O O O O O O O Ce O Sn O O O O Sn", "tags": "111000101110100101011000000101000111100011001001010100101011011010010101222211222112211111121122212121211122111121112212211112222212212122211122111111111111111111111111", "positions_angstrom": [[9.492, 6.665, 11.103], [9.279, 5.413, 10.052], [3.97, 10.242, 9.97], [1.648, 9.165, 5.861], [3.771, 7.743, 5.483], [7.476, 1.032, 6.124], [2.489, 2.449, 13.091], [8.667, 5.42, 8.537], [7.394, 1.118, 15.418], [1.653, 9.401, 11.223], [6.98, 3.629, 10.848], [5.131, 8.196, 6.27], [9.719, 9.472, 12.669], [7.151, 5.95, 8.417], [3.136, 3.356, 7.426], [7.104, 9.049, 12.589], [9.757, 3.975, 6.515], [7.932, 7.023, 11.312], [4.71, 3.02, 7.398], [3.266, 3.664, 13.85], [2.161, 4.342, 9.573], [0.182, 9.459, 6.477], [2.316, 7.725, 6.18], [6.136, 0.165, 8.146], [9.752, 8.157, 6.14], [8.655, 4.036, 7.704], [6.038, 0.501, 6.587], [10.103, 8.053, 10.486], [9.465, 2.635, 5.71], [2.887, 4.292, 11.052], [4.958, 1.707, 6.46], [1.26, 6.576, 5.76], [10.224, 6.617, 6.325], [3.176, 9.129, 10.858], [9.918, 5.813, 16.696], [5.637, 2.824, 10.468], [10.216, 6.272, 12.47], [5.891, 5.716, 7.428], [1.317, 1.88, 8.728], [0.708, 3.971, 7.232], [5.59, 10.398, 9.668], [4.031, 6.954, 12.486], [0.189, 0.71, 8.887], [9.818, 6.382, 7.896], [10.245, 0.294, 10.386], [0.458, 9.828, 8.053], [9.933, 0.17, 5.761], [5.93, 1.162, 10.706], [9.016, 1.282, 6.478], [1.884, 3.252, 11.808], [6.062, 6.858, 6.254], [6.071, 2.752, 13.238], [9.345, 1.273, 8.098], [4.539, 5.926, 8.32], [3.4, 7.723, 10.074], [2.402, 7.455, 7.79], [5.766, 1.275, 15.365], [9.585, 5.311, 5.587], [10.533, 9.425, 11.235], [3.098, 5.785, 11.722], [4.741, 8.423, 7.841], [3.878, 8.681, 12.256], [8.384, 9.42, 13.615], [5.104, 2.772, 8.943], [6.677, 7.962, 11.438], [5.697, 9.625, 5.764], [1.774, 3.389, 8.297], [8.318, 8.477, 14.913], [5.662, 4.224, 6.829], [5.558, 6.882, 11.889], [3.788, 7.325, 8.596], [5.455, 9.275, 14.727], [4.378, 5.496, 23.754], [7.878, 10.748, 23.773], [6.128, 2.832, 22.658], [7.878, 1.716, 22.38], [2.696, 8.143, 20.62], [7.885, 10.576, 19.164], [6.13, 9.454, 24.142], [4.379, 4.243, 22.17], [7.882, 9.498, 22.187], [2.784, 10.265, 16.004], [4.532, 1.938, 18.844], [6.126, 6.643, 24.187], [6.125, 1.397, 24.194], [4.183, 4.253, 18.005], [3.035, 5.456, 20.306], [4.318, 7.009, 19.962], [4.424, 3.631, 19.94], [7.707, 8.918, 19.999], [7.692, 7.815, 18.107], [4.378, 1.716, 22.372], [9.279, 3.757, 16.618], [2.378, 4.029, 17.038], [4.378, 10.75, 23.769], [0.878, 1.717, 22.373], [0.878, 5.497, 23.76], [9.601, 6.956, 18.293], [4.38, 9.495, 22.186], [9.438, 10.744, 17.837], [7.877, 5.496, 23.758], [5.726, 5.44, 19.71], [2.628, 1.4, 24.19], [1.853, 1.717, 17.769], [6.319, 3.052, 20.542], [2.405, 5.709, 16.134], [2.63, 8.086, 22.667], [9.625, 4.204, 24.133], [9.646, 3.045, 20.537], [0.688, 3.43, 15.908], [1.059, 5.334, 20.287], [1.016, 9.012, 19.821], [9.631, 9.456, 24.143], [8.005, 4.102, 20.033], [7.929, 4.484, 18.016], [2.467, 2.861, 20.521], [7.879, 6.971, 22.374], [9.627, 2.834, 22.662], [0.14, 10.873, 19.594], [9.63, 8.087, 22.668], [2.63, 6.644, 24.188], [3.444, 2.426, 16.151], [0.97, 6.984, 19.114], [9.566, 8.27, 20.485], [1.059, 4.225, 18.642], [2.629, 4.204, 24.125], [0.874, 4.244, 22.176], [9.629, 1.399, 24.194], [2.628, 2.833, 22.656], [7.878, 4.244, 22.173], [5.964, 8.125, 20.537], [9.628, 6.644, 24.188], [0.88, 6.969, 22.374], [1.196, 7.778, 15.032], [0.879, 9.494, 22.186], [0.794, 2.213, 19.45], [0.878, 10.751, 23.769], [6.129, 8.086, 22.666], [6.127, 4.202, 24.127], [3.779, 10.994, 17.673], [9.416, 5.659, 19.899], [4.188, 7.001, 18.05], [4.38, 6.969, 22.369], [2.628, 9.456, 24.14], [1.412, 1.272, 15.745], [5.895, 5.552, 17.423], [5.317, 0.127, 13.274], [3.233, 7.825, 15.955], [4.84, 3.069, 14.855], [5.097, 9.474, 17.339], [4.348, 3.569, 11.119], [10.194, 10.941, 16.003], [9.166, 4.589, 14.495], [8.086, 2.503, 15.684], [5.943, 4.447, 15.63], [3.642, 1.28, 12.842], [6.239, 9.004, 10.246], [5.889, 7.057, 15.976], [3.76, 6.831, 14.024], [10.272, 8.865, 18.012], [0.377, 6.025, 14.614], [2.573, 9.896, 18.849], [6.712, 8.731, 16.362], [7.671, 10.527, 16.59], [1.308, 1.675, 13.829], [7.813, 0.438, 13.968], [9.689, 2.316, 18.019], [7.56, 3.978, 12.827]]}, "run_times": ["melt and quench of 2 cells with the learned potential PET-MAD, 64 runs (168 atoms): 2,200 to 5,643 s each on 4 vCPUs (AMD EPYC, Intel Xeon).", "r²SCAN relaxation, 127 runs (168 atoms): 482 to 7,716 s each on 16 vCPUs (AMD EPYC, Intel Xeon).", "HSE06 single point, 4 runs (168 atoms): 494 to 1,278 s each on 16 vCPUs (AMD EPYC, Intel Xeon)."]}